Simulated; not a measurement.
{"formula": "CaLaTi2O6", "space_group": "Pmn2_1", "property": "surface energy and work function", "of": {"face": "(1 0 0)", "terminations": ["CaLaO2, with 2 O at 1.66 Å beneath it as cut", "2 O, with 2 Ti at 0.29 Å beneath it as cut"]}, "method": {"name": "r²SCAN on a slab", "program": "dft", "known_error": "In our r²SCAN tests on four faces of Fe and Ni, work functions were 0.25 to 1.0 eV too low, and Fe's mean surface energy matched measurement; other magnets' are untested."}, "notes": ["The slab was started in the crystal's magnetic order, and no other was tried at the face.", "The surface stress is rough: in our test on one face of a metal, it went from 0.8 to 1.9 N/m with the mesh and the thickness.", "The moments are sizes, for each element's outermost atoms, however deep those lie. Each is within a sphere whose radius is about 0.4 of its atom's shortest bond, so a change in that bond at the face changes the value by that alone.", "The cut breaks 9.9 Ca–O (2.42 to 2.71 Å), 9.9 La–O (2.45 to 2.73 Å) and 6.6 Ti–O (1.98 Å) bonds per nm², for the two new faces together.", "The slab's two sides differ, so its energy and stress are their means, and any pair of numbers is in the order of the terminations.", "The slab's atoms weren't shaken in DFT, so any distortion that orders the orbitals at the face may have been missed. In our tests with a U on six faces whose ions have a choice of orbitals, shaking lowered two surface energies, by 12 and 23%.", "The slab is bare and stoichiometric. A learned potential (PET-OMat) chose its cut and starting positions, from which r²SCAN relaxed it, with its middle held. A reconstruction may have been missed, and no other thickness was tried.", "The remaining notes are on the crystal's structure and ground state.", "Without a U, r²SCAN can turn an insulating oxide or halide with moments into a metal.", "r²SCAN can give a metal moments that are too large, or that the real one lacks, and can choose the wrong order."], "caution": "Some of these results are doubtful; see the notes after them.", "structure": {"cell": {"a": 7.771, "b": 5.527, "c": 5.48}, "sites": [["Ca", "2a", 0, 0.2086, 0], ["La", "2a", 0, 0.7204, 0.4873], ["Ti", "4b", 0.2491, 0.2505, 0.4921], ["O", "2a", 0, 0.2621, 0.5676], ["O", "2a", 0, 0.7675, 0.9276], ["O", "4b", 0.2108, 0.4613, 0.2026], ["O", "4b", 0.2155, 0.9664, 0.2763]], "relaxed_in": "r²SCAN", "starting_structure": "a guess, made by putting other elements into another crystal's structure, and relaxing or resizing it with learned potentials", "slab": {"atoms": 40, "thickness_A": 15.5, "surface_cell": {"a": 5.48, "b": 5.53, "gamma": 90.0}}}, "values": {"mean_surface_energy_J_per_m2": 1.38, "work_function_eV": [1.93, 2.87], "mean_tensile_surface_stress_averaged_over_directions_N_per_m": 1.2, "outer_atoms_move_out_from_slab_middle_A": [{"Ca": -0.23, "La": -0.09, "O": 0.04}, {"O": -0.18}], "moment_within_spheres_of_topmost_atoms_μB": [{"Ti": 0.39}, {"Ti": 0.23}], "their_moment_within_spheres_in_the_crystal_μB": [{"Ti": 0.32}, {"Ti": 0.32}]}, "ground_state": {"method": "r²SCAN", "program": "dft", "energy_above_hull_meV_per_atom": 0, "magnetic_order": "ferromagnetic", "kind_of_order_is_decided_in_this_method": false}, "notes_on_the_results": {"notes": ["Those differ slightly, which adds to the error of any difference between the runs, and can by itself fail a check.", "In r²SCAN+U (U = 1.4 eV on Ti) the crystal has a gap of 0.26 eV. Here it's relaxed and cut without the U, which our slabs keep only for closed shells, or for magnets with a clear gap. The slab's d or f electrons may still have settled in other orbitals than the crystal's, which isn't checked directly.", "The remaining notes are on the crystal's structure and ground state.", "The magnetic order is undecided, since the lowest states are too close to rank with confidence."]}, "run_times": {"this_property": ["The learned potential PET-OMat, first guess at the structure, which DFT may not use (20 atoms): 11 s on 4 vCPUs (AMD EPYC).", "The learned potential PET-OMat, screening and relaxations of candidate slabs, 3 runs (at most 96 atoms): from 2.0 min (1 face) to 5.3 min (12 faces) on 16 vCPUs (AMD EPYC), summing to 9.5 min.", "r²SCAN relaxation in a fixed cell, 3 runs (40 atoms, 35 k-points, spin-polarised, cell with vacuum): from 1.9 min to 2.9 min (both of those: 7 steps) on 16 vCPUs, summing to 7.1 min.", "r²SCAN single point, 6 runs (spin-polarised): from 46 s (20 atoms, 840 k-points) to 3.7 min (40 atoms, 70 k-points, cell with vacuum) on 16 vCPUs, summing to 12 min.", "r²SCAN relaxation in a fixed cell (40 atoms, 49 k-points, spin-polarised, cell with vacuum, 7 steps): 14 min on 16 vCPUs (AMD EPYC).", "r²SCAN single point (40 atoms, 100 k-points, spin-polarised, cell with vacuum): 40 min on 16 vCPUs (Intel Xeon).", "Together these used 22 vCPU-hours.", "These runs were for 4 cuts of its faces together."]}}